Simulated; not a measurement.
{"material": "amorphous SiO₂/largely crystalline HfO₂ with an oxide layer of 50% Lu and 50% Ti", "family": "dipole layers between amorphous silica and largely crystalline hafnia", "design": {"dopant": "Lu", "codopant": "Ti", "share": 50}, "added_cations_1e14_per_cm2": {"Lu": 3.63, "Ti": 3.63}, "method": "Learned potentials made this structure. NEP89 quenched the two films, and PET-MAD relaxed them, and then, with every mass set to 25 u, melted the middle of the stack at 5000 K, held it at 3200 K for 4.5 ps, cooled it to 1400 K in 9 ps and then to 100 K, and relaxed it. r²SCAN at 500 eV (PAW, Γ point, dipole correction) then relaxed it for up to 12 steps, towards 0.12 eV/Å. Atoms tagged 0 stayed where the potentials put them, and those tagged 2 moved as one body. The undoped stacks' and crystalline oxides' values were calculated beforehand in the DFT code, with the same PAW files. A threshold shift is the vacuum step of a blank, which is the same stack with a layer of HfO₂, less this stack's.", "check_against_measurements": "This method missed its check: for six elements, differences between mean shifts were 0.32 V off, where 0.25 was allowed and predicting no change gives 0.44. That supports a large change's direction, and not its size. The other quantities are unchecked. No measured shift was compared for Lu. Measured with Ti alone, in other stacks: about +0.25 V for 1 nm of its oxide (Maeng et al., Applied Physics Letters 96, 082905, 2010).", "limits": "There is no silicon channel, gate metal or fixed charge, and the layer was put at the interface by hand. The potentials have no explicit long-range electrostatics. PET-MAD's energies favour large dipoles more than r²SCAN's do, so it probably exaggerates differences between layers. The slab's free faces can set its gap. The melt's height is fixed by an assumed volume for each oxide, which the added thickness mostly repeats.", "note": "This is one small glass. Its step scatters from glass to glass by 0.6 to 1.2 V, depending on the layer, so only the mean of many is a prediction. A state's shares are as the DFT code divides it among the atoms, and another division would give other shares.", "zero_of_the_shifts": "The blank only adds HfO₂ to HfO₂, which should shift nothing, yet its vacuum step lies 0.26 ± 0.05 V from that of the stack with no layer, for an unknown cause. So the zero of these shifts is unsure by about that much, and those from the blank were mostly more negative than the measured ones. This layer's mean shift is negative from the blank and positive from the stack with no layer, so the calculation doesn't show which way it moves a threshold.", "threshold_shift_of_all_cells_V": {"mean": -0.128, "standard_error": 0.069, "cells": 127, "mean_from_the_stack_with_no_layer": 0.135}, "r2SCAN": {"vacuum_step_hafnia_less_silica_eV": -0.954, "slab_gap_eV": 2.984, "highest_filled_state_shares": {"Si": 0.0, "O": 0.91, "Hf": 0.04, "Lu": 0.05, "Ti": 0.0}, "lowest_empty_state_shares": {"Si": 0.01, "O": 0.18, "Hf": 0.0, "Lu": 0.0, "Ti": 0.8}, "threshold_shift_V": -1.448, "largest_force_left_eV_per_angstrom": 0.07, "dopants": {"Lu": {"effective_coordination_number": 4.83, "oxygen_bond_angstrom": 2.189, "share_of_its_oxygens_on_Si": 0.45, "share_of_its_oxygens_on_Hf": 0.5}, "Ti": {"effective_coordination_number": 3.61, "oxygen_bond_angstrom": 1.831, "share_of_its_oxygens_on_Si": 0.43, "share_of_its_oxygens_on_Hf": 0.43}}, "Si_O_Si_bridges": 39, "oxygens_on_one_Si": 18, "O_O_bonds": 0}, "structure_from_the_learned_potentials": {"cell_angstrom": [10.5, 10.5, 29.0], "elements": "Si O O O O O Si Si Si O O Si O O O O Si O Si O O Si Si O O O Si O O Si O O Si Si O Si O Si O O Si Si Si O O O O O Si O O O O O O O O O Si O O O Si O Si O Si O O O Si O Hf Hf Hf O O O O O O O O O O O O Hf Hf Hf O O Hf Hf Hf O Hf Hf O Hf Hf O O O O O Hf O O O Hf Hf O Hf O O O Hf O Hf O O O O O O O O Hf O O O O O O Hf Hf Hf O Hf O O O O O O O O O O O Lu O O O Ti O Lu Ti Lu Lu Ti O Ti O O", "tags": "1110001011101001010110000001010001111000110010010101001010110110100101012222112221122111111211222121212111221111211122122111122222122121222111221111111111111111111111", "positions_angstrom": [[9.438, 5.748, 11.357], [8.874, 5.273, 9.919], [6.35, 0.639, 13.028], [1.648, 9.165, 5.641], [3.771, 7.743, 5.263], [7.476, 1.032, 5.904], [1.374, 4.145, 11.048], [8.667, 5.42, 8.318], [7.928, 8.084, 12.17], [0.364, 2.865, 11.183], [6.108, 1.131, 16.386], [5.131, 8.196, 6.05], [0.338, 0.479, 12.669], [7.151, 5.95, 8.198], [3.136, 3.356, 7.207], [3.411, 2.638, 14.914], [9.757, 3.975, 6.295], [8.732, 5.125, 12.659], [4.71, 3.02, 7.179], [2.766, 7.97, 12.68], [1.884, 4.213, 9.475], [0.182, 9.459, 6.257], [2.316, 7.725, 5.96], [6.136, 0.165, 7.927], [9.752, 8.157, 5.92], [8.655, 4.036, 7.484], [6.038, 0.501, 6.367], [5.151, 7.732, 13.7], [9.465, 2.635, 5.49], [3.472, 9.614, 10.289], [4.958, 1.707, 6.241], [1.26, 6.576, 5.54], [10.224, 6.617, 6.105], [5.281, 7.022, 15.212], [10.014, 0.275, 16.538], [5.259, 0.823, 11.845], [6.111, 1.025, 10.456], [5.891, 5.716, 7.209], [1.317, 1.88, 8.508], [0.708, 3.971, 7.012], [5.343, 1.098, 9.05], [2.791, 1.117, 14.914], [0.189, 0.71, 8.667], [9.818, 6.382, 7.676], [8.016, 7.48, 13.695], [0.458, 9.828, 7.833], [9.933, 0.17, 5.542], [3.915, 0.273, 9.23], [9.016, 1.282, 6.258], [2.449, 4.096, 12.191], [6.062, 6.858, 6.035], [10.255, 0.473, 10.188], [9.345, 1.273, 7.878], [4.539, 5.926, 8.1], [3.839, 7.945, 9.927], [2.402, 7.455, 7.57], [3.179, 10.481, 13.884], [9.585, 5.311, 5.367], [10.202, 1.443, 11.503], [1.926, 9.581, 10.572], [4.741, 8.423, 7.621], [8.319, 9.649, 12.276], [8.852, 8.202, 14.961], [5.104, 2.772, 8.723], [7.945, 0.643, 12.872], [5.697, 9.625, 5.544], [1.774, 3.389, 8.077], [4.48, 9.861, 11.569], [5.662, 4.224, 6.609], [6.569, 7.702, 11.436], [3.788, 7.325, 8.377], [9.327, 7.45, 11.479], [4.368, 4.517, 23.297], [7.868, 9.77, 23.315], [6.117, 1.853, 22.2], [7.868, 0.738, 21.922], [8.616, 1.023, 14.299], [6.043, 4.832, 19.924], [6.119, 8.475, 23.684], [4.368, 3.264, 21.712], [7.871, 8.519, 21.73], [4.894, 9.966, 18.519], [2.543, 7.301, 20.164], [6.115, 5.664, 23.729], [6.114, 0.419, 23.736], [6.787, 3.702, 14.843], [4.377, 2.086, 12.16], [2.02, 2.99, 16.561], [3.297, 0.683, 18.398], [4.209, 8.297, 19.573], [6.127, 7.641, 20.074], [4.368, 0.737, 21.915], [8.108, 5.221, 14.615], [9.924, 5.554, 17.359], [4.367, 9.771, 23.312], [0.867, 0.738, 21.916], [0.867, 4.519, 23.302], [7.657, 3.526, 19.534], [4.37, 8.517, 21.728], [1.164, 3.36, 19.693], [7.866, 4.517, 23.3], [5.861, 3.824, 17.661], [2.617, 0.421, 23.733], [0.696, 7.193, 17.835], [4.78, 5.644, 12.06], [9.545, 2.21, 20.037], [2.619, 7.107, 22.209], [9.614, 3.225, 23.675], [3.543, 2.735, 17.799], [2.766, 4.495, 19.683], [4.509, 3.554, 19.557], [0.814, 8.243, 19.538], [9.62, 8.478, 23.685], [8.037, 8.688, 19.605], [9.511, 7.351, 20.076], [9.268, 6.86, 15.744], [7.868, 5.993, 21.917], [9.617, 1.856, 22.204], [2.92, 0.587, 16.444], [9.619, 7.108, 22.21], [2.619, 5.666, 23.73], [2.366, 9.551, 19.022], [8.162, 2.475, 17.774], [9.948, 9.782, 19.4], [0.903, 2.1, 18.007], [2.619, 3.226, 23.668], [0.863, 3.265, 21.718], [9.618, 0.42, 23.737], [2.618, 1.854, 22.198], [7.867, 3.265, 21.715], [10.499, 4.695, 19.038], [9.617, 5.666, 23.73], [0.869, 5.99, 21.916], [6.614, 6.284, 15.698], [0.868, 8.516, 21.728], [9.477, 0.97, 18.362], [0.867, 9.772, 23.311], [6.118, 7.108, 22.208], [6.116, 3.223, 23.669], [6.461, 9.726, 16.956], [6.109, 2.218, 20.023], [4.244, 6.934, 18.137], [4.369, 5.99, 21.911], [2.618, 8.478, 23.682], [7.68, 10.426, 18.524], [2.81, 1.831, 20.065], [8.172, 5.194, 18.332], [1.449, 4.84, 16.625], [8.625, 1.69, 11.841], [7.838, 9.251, 15.591], [4.998, 8.482, 15.954], [0.767, 8.905, 12.131], [0.534, 5.535, 11.3], [9.312, 4.333, 15.834], [4.02, 6.014, 15.276], [4.745, 7.316, 11.909], [2.2, 8.241, 15.406], [2.582, 6.679, 16.807], [6.772, 2.792, 16.488], [6.284, 6.117, 18.156], [4.147, 3.837, 13.204], [3.403, 8.668, 14.27], [10.145, 9.001, 14.293], [10.219, 0.377, 14.811], [7.314, 8.001, 17.893], [1.2, 1.627, 14.963]]}, "structure_after_r2SCAN": {"cell_angstrom": [10.5, 10.5, 29.0], "elements": "Si O O O O O Si Si Si O O Si O O O O Si O Si O O Si Si O O O Si O O Si O O Si Si O Si O Si O O Si Si Si O O O O O Si O O O O O O O O O Si O O O Si O Si O Si O O O Si O Hf Hf Hf O O O O O O O O O O O O Hf Hf Hf O O Hf Hf Hf O Hf Hf O Hf Hf O O O O O Hf O O O Hf Hf O Hf O O O Hf O Hf O O O O O O O O Hf O O O O O O Hf Hf Hf O Hf O O O O O O O O O O O Lu O O O Ti O Lu Ti Lu Lu Ti O Ti O O", "tags": "1110001011101001010110000001010001111000110010010101001010110110100101012222112221122111111211222121212111221111211122122111122222122121222111221111111111111111111111", "positions_angstrom": [[9.468, 5.667, 11.34], [8.913, 5.21, 9.896], [6.438, 0.538, 12.985], [1.648, 9.165, 5.641], [3.771, 7.743, 5.263], [7.476, 1.032, 5.904], [1.483, 4.102, 11.083], [8.667, 5.42, 8.318], [7.964, 8.041, 12.067], [0.55, 2.769, 11.273], [6.014, 1.073, 16.239], [5.131, 8.196, 6.05], [0.408, 0.352, 12.652], [7.151, 5.95, 8.198], [3.136, 3.356, 7.207], [3.38, 2.625, 14.869], [9.757, 3.975, 6.295], [8.711, 5.035, 12.601], [4.71, 3.02, 7.179], [2.816, 7.952, 12.584], [1.899, 4.2, 9.481], [0.182, 9.459, 6.257], [2.316, 7.725, 5.96], [6.136, 0.165, 7.927], [9.752, 8.157, 5.92], [8.655, 4.036, 7.484], [6.038, 0.501, 6.367], [5.189, 7.704, 13.594], [9.465, 2.635, 5.49], [3.494, 9.624, 10.284], [4.958, 1.707, 6.241], [1.26, 6.576, 5.54], [10.224, 6.617, 6.105], [5.233, 6.969, 15.092], [10.052, 0.086, 16.496], [5.327, 0.816, 11.843], [6.148, 1.036, 10.44], [5.891, 5.716, 7.209], [1.317, 1.88, 8.508], [0.708, 3.971, 7.012], [5.356, 1.107, 9.051], [2.813, 1.091, 14.843], [0.189, 0.71, 8.667], [9.818, 6.382, 7.676], [7.962, 7.416, 13.584], [0.458, 9.828, 7.833], [9.933, 0.17, 5.542], [3.929, 0.284, 9.226], [9.016, 1.282, 6.258], [2.622, 4.149, 12.157], [6.062, 6.858, 6.035], [10.28, 0.459, 10.182], [9.345, 1.273, 7.878], [4.539, 5.926, 8.1], [3.857, 7.944, 9.918], [2.402, 7.455, 7.57], [3.253, 10.492, 13.792], [9.585, 5.311, 5.367], [10.305, 1.377, 11.528], [1.944, 9.563, 10.531], [4.741, 8.423, 7.621], [8.4, 9.593, 12.18], [8.786, 8.116, 14.865], [5.104, 2.772, 8.723], [8.03, 0.567, 12.831], [5.697, 9.625, 5.544], [1.774, 3.389, 8.077], [4.513, 9.876, 11.547], [5.662, 4.224, 6.609], [6.611, 7.717, 11.296], [3.788, 7.325, 8.377], [9.362, 7.363, 11.428], [4.242, 4.443, 23.16], [7.742, 9.696, 23.179], [5.992, 1.779, 22.064], [7.742, 0.664, 21.786], [8.687, 0.903, 14.277], [5.935, 4.751, 19.79], [5.994, 8.401, 23.548], [4.243, 3.19, 21.576], [7.746, 8.445, 21.593], [4.838, 9.875, 18.411], [2.422, 7.251, 20.023], [5.99, 5.59, 23.593], [5.989, 0.345, 23.6], [6.6, 3.679, 14.656], [4.504, 2.097, 12.224], [1.92, 2.966, 16.443], [3.258, 0.611, 18.298], [4.102, 8.212, 19.435], [6.014, 7.55, 19.933], [4.242, 0.663, 21.778], [8.017, 5.143, 14.518], [9.842, 5.494, 17.262], [4.242, 9.697, 23.176], [0.742, 0.664, 21.779], [0.742, 4.445, 23.166], [7.538, 3.418, 19.39], [4.245, 8.443, 21.592], [1.07, 3.306, 19.574], [7.741, 4.443, 23.164], [5.779, 3.738, 17.517], [2.492, 0.347, 23.596], [0.614, 7.159, 17.683], [4.93, 5.616, 11.998], [9.415, 2.158, 19.899], [2.494, 7.033, 22.073], [9.489, 3.151, 23.539], [3.405, 2.706, 17.708], [2.66, 4.44, 19.637], [4.391, 3.5, 19.452], [0.713, 8.202, 19.399], [9.495, 8.404, 23.549], [7.944, 8.642, 19.491], [9.404, 7.301, 19.922], [9.171, 6.762, 15.642], [7.743, 5.919, 21.78], [9.492, 1.782, 22.068], [2.956, 0.508, 16.347], [9.494, 7.034, 22.074], [2.494, 5.592, 23.594], [2.286, 9.495, 18.87], [8.06, 2.379, 17.626], [9.843, 9.749, 19.314], [0.761, 2.089, 17.849], [2.494, 3.152, 23.531], [0.738, 3.191, 21.582], [9.493, 0.346, 23.6], [2.492, 1.78, 22.062], [7.742, 3.191, 21.579], [10.45, 4.678, 18.934], [9.492, 5.592, 23.594], [0.744, 5.916, 21.78], [6.538, 6.217, 15.616], [0.743, 8.442, 21.592], [9.408, 0.914, 18.235], [0.742, 9.698, 23.175], [5.993, 7.034, 22.072], [5.991, 3.149, 23.533], [6.397, 9.668, 16.853], [5.97, 2.129, 19.872], [4.142, 6.87, 17.97], [4.244, 5.916, 21.775], [2.492, 8.404, 23.546], [7.606, 10.366, 18.372], [2.676, 1.754, 19.934], [8.086, 5.099, 18.229], [1.338, 4.815, 16.461], [8.73, 1.658, 11.86], [7.775, 9.174, 15.484], [4.916, 8.42, 15.829], [0.805, 8.79, 12.08], [0.559, 5.44, 11.349], [9.149, 4.226, 15.76], [3.962, 5.965, 15.091], [4.824, 7.278, 11.807], [2.174, 8.267, 15.256], [2.482, 6.654, 16.632], [6.681, 2.732, 16.334], [6.204, 6.052, 18.05], [4.311, 3.871, 13.279], [3.436, 8.679, 14.166], [10.114, 8.863, 14.219], [10.275, 0.219, 14.777], [7.216, 7.943, 17.779], [1.201, 1.537, 14.903]]}, "run_times": ["melt and quench of 2 cells with the learned potential PET-MAD, 64 runs (166 atoms): 2,174 to 5,168 s each on 4 vCPUs (AMD EPYC, Intel Xeon).", "r²SCAN relaxation, 128 runs (166 atoms): 127 to 1,199 s each on 16 vCPUs (AMD EPYC, Intel Xeon).", "HSE06 single point, 3 runs (166 atoms): 508 to 997 s each on 16 vCPUs (AMD EPYC, Intel Xeon)."]}